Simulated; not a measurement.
{"formula": "Hf2NiRu", "space_group": "P4/mmm", "property": "magnetic ground state among collinear orders", "method": {"name": "r²SCAN", "program": "dft", "known_error": "On metals of V to Ni other than oxides and halides in our tests, it told rightly whether a magnet has a net moment or is an antiferromagnet in 82 of 96, made strong magnets' net moments 14% too large on average, and gave moments to 13 of 22 that have no magnetic order. Its competing phases and elements may have used any of our builds. Put on one zero, their energies agreed within 0.13 meV per atom in nine of ten, but about one magnetic run in fifty ended in another state."}, "notes": ["The moments are spins alone, and a site's is that within a sphere whose radius is about 0.4 of its atom's shortest bond.", "The values with spin–orbit coupling rest on a further run, with no atom moved and the spins started along c. All the others leave it out.", "Plain r²SCAN's moments in the antiferromagnetic metals that we tested were about right where the measured ones are large, but 1 to 2 μB too high where those are about 2 μB or less. Plain r²SCAN also gives moments, small or large, to many metals that have no magnetic order."], "caution": "Some of these results are doubtful; see the notes after them.", "values": {"magnetic_order": "antiferromagnetic", "kind_of_order_is_decided_in_this_method": false, "net_moment_μB_per_formula_unit": 0.0, "site_moments_μB": {"Ni": [0.5, -0.5]}, "with_spin_orbit": {"sizes_of_spin_moments_μB": {"Ni": 0.5}}, "without_it_on_the_same_k_points": {"sizes_of_spin_moments_μB": {"Ni": 0.53}}, "list_of_orders": [{"order": "the ground state's order (spins opposed in all of the Ni–Ni pairs at 3.20 Å)", "energy_meV_per_magnetic_atom": -3.5}, {"order": "no moments", "energy_meV_per_magnetic_atom": 0}]}, "structure": {"cell": {"a": 3.208, "c": 6.376}, "sites": [["Hf", "2g", 0, 0, 0.2453], ["Ni", "1c", 0.5, 0.5, 0], ["Ru", "1d", 0.5, 0.5, 0.5]], "relaxed_in": "r²SCAN", "starting_structure": "a calculated one from the Alexandria database"}, "ground_state": {"method": "r²SCAN", "program": "dft", "energy_above_hull_meV_per_atom": 84}, "notes_on_the_results": {"notes": ["By their coarse meshes of k-points, the list's energies can be several meV off.", "The magnetic order is undecided, since the lowest states are too close to rank with confidence. The values are for one of them. Spins are opposed in all of the Ni–Ni pairs at 3.21 Å and in none at 4.54 Å. The spins form alternating (111) layers, 2.1 Å apart. Only some starts reach its moments, and DFT often gives such a metal moments that the real one lacks, so this one's may not be real.", "This is the lowest state found from nine collinear starts. The list's distances and energies, per Ni, are from rougher runs with fewer k-points, on the structure relaxed from parallel spins. With the two compared states relaxed and with the full k-points, this state lies 2.9 meV per Ni below the state without moments."]}}